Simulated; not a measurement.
{"material": "amorphous SiO₂/largely crystalline HfO₂ with an oxide layer of Ba", "family": "dipole layers between amorphous silica and largely crystalline hafnia", "design": {"dopant": "Ba", "codopant": null, "share": 50}, "added_cations_1e14_per_cm2": {"Ba": 7.26}, "method": "Learned potentials made this structure. NEP89 quenched the two films, and PET-MAD relaxed them, and then, with every mass set to 25 u, melted the middle of the stack at 5000 K, held it at 3200 K for 4.5 ps, cooled it to 1400 K in 9 ps and then to 100 K, and relaxed it. r²SCAN at 500 eV (PAW, Γ point, dipole correction) then relaxed it for up to 12 steps, towards 0.12 eV/Å. Atoms tagged 0 stayed where the potentials put them, and those tagged 2 moved as one body. The undoped stacks' and crystalline oxides' values were calculated beforehand in the DFT code, with the same PAW files. A threshold shift is the vacuum step of a blank, which is the same stack with a layer of HfO₂, less this stack's.", "check_against_measurements": "This method missed its check: for six elements, differences between mean shifts were 0.32 V off, where 0.25 was allowed and predicting no change gives 0.44. That supports a large change's direction, and not its size. The other quantities are unchecked. No measured shift was compared for Ba.", "limits": "There is no silicon channel, gate metal or fixed charge, and the layer was put at the interface by hand. The potentials have no explicit long-range electrostatics. PET-MAD's energies favour large dipoles more than r²SCAN's do, so it probably exaggerates differences between layers. The slab's free faces can set its gap. The melt's height is fixed by an assumed volume for each oxide, which the added thickness mostly repeats.", "note": "This is one small glass. Its step scatters from glass to glass by 0.6 to 1.2 V, depending on the layer, so only the mean of many is a prediction. A state's shares are as the DFT code divides it among the atoms, and another division would give other shares.", "zero_of_the_shifts": "The blank only adds HfO₂ to HfO₂, which should shift nothing, yet its vacuum step lies 0.26 ± 0.05 V from that of the stack with no layer, for an unknown cause. So the zero of these shifts is unsure by about that much, and those from the blank were mostly more negative than the measured ones.", "threshold_shift_of_all_cells_V": {"mean": -1.329, "standard_error": 0.079, "cells": 126, "mean_from_the_stack_with_no_layer": -1.066}, "r2SCAN": {"vacuum_step_hafnia_less_silica_eV": 0.128, "slab_gap_eV": 3.31, "highest_filled_state_shares": {"Si": 0.0, "O": 0.92, "Hf": 0.03, "Ba": 0.05}, "lowest_empty_state_shares": {"Si": 0.1, "O": 0.58, "Hf": 0.0, "Ba": 0.32}, "threshold_shift_V": -2.06, "largest_force_left_eV_per_angstrom": 0.234, "dopants": {"Ba": {"effective_coordination_number": 4.7, "oxygen_bond_angstrom": 2.662, "share_of_its_oxygens_on_Si": 0.63, "share_of_its_oxygens_on_Hf": 0.41}}, "Si_O_Si_bridges": 42, "oxygens_on_one_Si": 12, "O_O_bonds": 0}, "structure_from_the_learned_potentials": {"cell_angstrom": [10.5, 10.5, 30.0], "elements": "Si O O O O Si Si O O O Si O Si O O Si Si O Si Si O O O O O O O Si O O Si O O O O O O O Si O Si Si O O Si O Si O O O O Si O O O O Si O O O Si O O Si O O Si O O Si Si Si O Hf Hf O O O O O O O O Hf O Hf O O O O O Hf O Hf O Hf O O O O O Hf Hf O O Hf Hf O O O O O Hf Hf O O O O Hf Hf O O O O Hf Hf O O O O Hf Hf O O Hf Hf O Hf Hf O O O Hf O O Ba O O Ba Ba Ba O Ba Ba O O Ba Ba O O", "tags": "0000010110110111001010101011001011000011011001010110110111100001101001002212221211111122212121211221211122121112221111221221121112222221122122111111111111111111", "positions_angstrom": [[2.89, 8.423, 5.938], [7.888, 6.806, 6.287], [8.286, 2.009, 7.265], [9.665, 8.575, 5.79], [4.387, 8.602, 5.363], [5.4, 2.031, 15.865], [6.776, 9.222, 8.82], [4.267, 3.747, 9.814], [8.529, 7.0, 12.966], [8.072, 8.752, 7.956], [1.728, 1.161, 11.956], [10.241, 3.722, 10.023], [1.938, 3.24, 7.005], [7.254, 10.404, 9.825], [7.358, 4.564, 13.401], [9.457, 5.187, 9.976], [1.843, 8.073, 8.48], [3.144, 2.26, 6.526], [8.552, 1.442, 16.239], [1.388, 6.0, 6.48], [5.876, 1.987, 10.699], [4.971, 0.527, 5.773], [2.225, 10.067, 11.842], [1.742, 9.541, 5.581], [8.208, 5.199, 10.976], [8.966, 5.626, 8.475], [0.044, 6.246, 10.615], [7.608, 5.804, 12.418], [0.643, 9.047, 7.938], [0.4, 2.81, 6.701], [9.949, 2.118, 10.109], [2.182, 4.626, 6.242], [4.174, 8.186, 11.54], [4.674, 1.089, 14.748], [7.006, 9.18, 5.528], [5.868, 2.868, 6.218], [1.496, 6.551, 8.012], [10.315, 5.756, 6.183], [2.613, 8.517, 11.484], [6.265, 8.015, 9.799], [8.16, 8.385, 6.362], [7.252, 1.119, 10.958], [6.981, 1.631, 15.659], [10.125, 0.452, 6.311], [8.85, 5.644, 6.851], [8.671, 7.163, 16.949], [0.329, 9.528, 6.4], [2.041, 8.338, 9.999], [4.987, 1.571, 8.277], [8.382, 2.117, 10.358], [1.756, 7.361, 12.276], [9.874, 1.693, 7.282], [0.179, 1.27, 11.305], [7.582, 0.866, 12.467], [2.157, 7.042, 5.503], [6.085, 6.346, 11.91], [5.78, 7.872, 11.383], [2.295, 4.939, 10.945], [9.156, 0.21, 15.352], [5.635, 9.435, 7.693], [4.702, 1.822, 6.684], [6.578, 3.609, 8.579], [3.113, 8.473, 7.555], [1.168, 5.838, 11.808], [2.522, 2.227, 10.947], [1.97, 3.516, 8.59], [2.658, 3.622, 10.067], [10.328, 1.296, 8.767], [8.047, 4.34, 6.387], [5.429, 2.74, 9.324], [7.188, 3.207, 7.109], [5.518, 9.542, 6.08], [3.504, 2.148, 22.809], [0.003, 0.678, 24.202], [1.72, 7.623, 18.917], [6.999, 2.148, 22.814], [5.249, 4.635, 24.579], [5.254, 7.077, 24.63], [5.276, 8.74, 21.035], [5.255, 9.885, 24.575], [8.72, 3.481, 21.009], [0.327, 1.166, 19.49], [5.549, 0.641, 20.188], [3.697, 9.97, 20.433], [1.761, 9.114, 20.768], [0.043, 5.053, 20.499], [0.0, 4.676, 22.622], [10.498, 7.399, 22.817], [0.009, 9.927, 22.618], [3.159, 1.224, 19.613], [1.756, 9.882, 24.573], [5.273, 7.249, 18.717], [3.501, 4.677, 22.624], [3.444, 5.072, 20.522], [0.002, 2.151, 22.816], [7.005, 4.814, 20.446], [1.746, 6.213, 20.772], [3.502, 7.397, 22.82], [8.75, 4.636, 24.578], [7.075, 5.992, 18.765], [7.006, 7.395, 22.811], [1.726, 2.581, 19.012], [8.739, 7.328, 18.916], [5.224, 6.68, 16.884], [1.756, 1.824, 24.626], [3.504, 0.678, 24.2], [5.05, 2.337, 19.261], [8.748, 7.08, 24.637], [3.333, 6.31, 18.841], [9.19, 2.896, 15.989], [10.404, 3.659, 18.988], [3.508, 9.922, 22.619], [7.002, 5.929, 24.206], [8.75, 3.266, 23.104], [5.223, 3.496, 20.991], [1.76, 7.683, 16.957], [3.554, 3.746, 18.945], [8.544, 0.672, 20.523], [7.001, 0.68, 24.205], [8.751, 8.515, 23.102], [5.141, 3.594, 15.505], [1.749, 4.632, 24.578], [8.756, 9.888, 24.57], [5.269, 6.008, 20.48], [8.926, 2.26, 19.336], [1.751, 8.513, 23.102], [6.962, 8.618, 18.88], [10.348, 8.855, 18.83], [3.697, 8.822, 18.849], [5.25, 1.829, 24.632], [5.251, 3.268, 23.104], [5.255, 8.514, 23.103], [1.746, 7.074, 24.632], [7.002, 9.925, 22.621], [10.497, 5.928, 24.208], [7.011, 9.789, 20.497], [1.759, 3.61, 20.921], [1.752, 3.266, 23.102], [3.499, 5.927, 24.209], [8.762, 8.662, 20.949], [8.75, 1.828, 24.631], [7.003, 4.673, 22.623], [10.337, 9.986, 20.45], [6.98, 3.224, 19.023], [0.099, 6.325, 18.869], [2.376, 0.617, 15.913], [1.681, 1.589, 13.46], [4.93, 1.659, 17.354], [3.106, 5.192, 16.587], [9.698, 2.955, 13.591], [9.152, 8.767, 11.39], [1.901, 2.606, 17.083], [5.118, 3.354, 12.976], [7.33, 5.029, 16.368], [8.732, 5.992, 20.605], [6.625, 8.91, 12.205], [10.274, 8.186, 15.624], [6.692, 9.748, 14.554], [0.632, 5.049, 13.042], [8.416, 1.084, 17.799]]}, "structure_after_r2SCAN": {"cell_angstrom": [10.5, 10.5, 30.0], "elements": "Si O O O O Si Si O O O Si O Si O O Si Si O Si Si O O O O O O O Si O O Si O O O O O O O Si O Si Si O O Si O Si O O O O Si O O O O Si O O O Si O O Si O O Si O O Si Si Si O Hf Hf O O O O O O O O Hf O Hf O O O O O Hf O Hf O Hf O O O O O Hf Hf O O Hf Hf O O O O O Hf Hf O O O O Hf Hf O O O O Hf Hf O O O O Hf Hf O O Hf Hf O Hf Hf O O O Hf O O Ba O O Ba Ba Ba O Ba Ba O O Ba Ba O O", "tags": "0000010110110111001010101011001011000011011001010110110111100001101001002212221211111122212121211221211122121112221111221221121112222221122122111111111111111111", "positions_angstrom": [[2.89, 8.423, 5.938], [7.888, 6.806, 6.287], [8.286, 2.009, 7.265], [9.665, 8.575, 5.79], [4.387, 8.602, 5.363], [4.85, 2.778, 15.705], [6.776, 9.222, 8.82], [4.248, 3.735, 9.789], [8.389, 6.791, 12.948], [8.072, 8.752, 7.956], [1.633, 1.233, 12.014], [10.256, 3.756, 10.012], [1.938, 3.24, 7.005], [7.227, 10.475, 9.725], [7.07, 4.419, 13.193], [9.439, 5.2, 9.987], [1.843, 8.073, 8.48], [3.144, 2.26, 6.526], [7.977, 2.33, 16.125], [1.388, 6.0, 6.48], [5.871, 2.008, 10.721], [4.971, 0.527, 5.773], [2.197, 10.17, 11.814], [1.742, 9.541, 5.581], [8.114, 5.169, 10.868], [8.966, 5.626, 8.475], [0.007, 6.242, 10.686], [7.44, 5.683, 12.304], [0.643, 9.047, 7.938], [0.4, 2.81, 6.701], [9.934, 2.155, 10.096], [2.182, 4.626, 6.242], [4.14, 8.311, 11.514], [4.287, 1.734, 14.586], [7.006, 9.18, 5.528], [5.868, 2.868, 6.218], [1.496, 6.551, 8.012], [10.315, 5.756, 6.183], [2.582, 8.63, 11.465], [6.295, 8.098, 9.891], [8.16, 8.385, 6.362], [7.273, 1.157, 10.873], [6.439, 2.518, 15.581], [10.125, 0.452, 6.311], [8.85, 5.644, 6.851], [8.108, 7.959, 16.808], [0.329, 9.528, 6.4], [2.043, 8.387, 9.979], [4.987, 1.571, 8.277], [8.359, 2.187, 10.275], [1.758, 7.453, 12.244], [9.874, 1.693, 7.282], [0.133, 1.331, 11.299], [7.688, 0.703, 12.304], [2.157, 7.042, 5.503], [5.945, 6.344, 11.818], [5.728, 7.926, 11.45], [2.348, 5.069, 10.831], [8.578, 1.212, 15.106], [5.635, 9.435, 7.693], [4.702, 1.822, 6.684], [6.578, 3.609, 8.579], [3.113, 8.473, 7.555], [1.244, 5.92, 11.775], [2.454, 2.357, 11.048], [1.97, 3.516, 8.59], [2.636, 3.668, 10.06], [10.328, 1.296, 8.767], [8.047, 4.34, 6.387], [5.432, 2.739, 9.337], [7.188, 3.207, 7.109], [5.518, 9.542, 6.08], [2.929, 2.767, 22.634], [-0.572, 1.297, 24.027], [1.161, 8.252, 18.848], [6.424, 2.767, 22.638], [4.673, 5.254, 24.404], [4.679, 7.695, 24.455], [4.699, 9.355, 20.858], [4.68, 10.504, 24.4], [8.173, 4.098, 20.826], [-0.239, 1.806, 19.4], [4.969, 1.269, 20.008], [3.148, 10.61, 20.279], [1.2, 9.72, 20.549], [-0.509, 5.652, 20.331], [-0.575, 5.295, 22.447], [9.923, 8.018, 22.642], [-0.566, 10.546, 22.443], [2.599, 1.812, 19.361], [1.181, 10.501, 24.398], [4.714, 7.876, 18.558], [2.926, 5.295, 22.448], [2.86, 5.659, 20.34], [-0.574, 2.769, 22.641], [6.438, 5.427, 20.259], [1.187, 6.826, 20.626], [2.926, 8.016, 22.644], [8.174, 5.254, 24.402], [6.516, 6.6, 18.555], [6.431, 8.014, 22.635], [1.151, 3.161, 18.748], [8.136, 7.945, 18.793], [4.637, 7.396, 16.696], [1.18, 2.443, 24.45], [2.929, 1.297, 24.025], [4.474, 2.976, 19.099], [8.172, 7.699, 24.462], [2.759, 6.956, 18.676], [8.655, 3.77, 16.035], [9.869, 4.289, 18.79], [2.932, 10.541, 22.443], [6.427, 6.548, 24.031], [8.175, 3.884, 22.929], [4.609, 4.115, 20.799], [1.277, 8.579, 16.905], [2.947, 4.362, 18.698], [7.96, 1.291, 20.326], [6.425, 1.299, 24.029], [8.176, 9.134, 22.926], [4.506, 4.311, 15.333], [1.174, 5.251, 24.403], [8.18, 10.507, 24.394], [4.703, 6.603, 20.284], [8.38, 2.9, 19.168], [1.176, 9.132, 22.926], [6.376, 9.241, 18.736], [9.74, 9.522, 18.678], [3.222, 9.515, 18.654], [4.674, 2.447, 24.457], [4.676, 3.886, 22.929], [4.679, 9.132, 22.928], [1.17, 7.693, 24.456], [6.427, 10.544, 22.446], [9.922, 6.547, 24.032], [6.429, 10.42, 20.348], [1.202, 4.222, 20.734], [1.177, 3.885, 22.927], [2.924, 6.546, 24.034], [8.176, 9.276, 20.768], [8.174, 2.447, 24.456], [6.428, 5.292, 22.447], [9.741, 10.633, 20.316], [6.41, 3.817, 18.877], [-0.46, 6.989, 18.727], [2.432, 0.715, 16.32], [1.488, 1.561, 13.529], [4.387, 2.313, 17.177], [2.563, 5.914, 16.337], [9.872, 3.28, 13.862], [9.001, 8.82, 11.776], [1.268, 2.833, 16.861], [4.625, 3.843, 12.809], [6.877, 5.822, 16.031], [8.157, 6.589, 20.435], [6.511, 8.871, 12.431], [9.674, 9.572, 16.111], [6.288, 10.512, 14.403], [0.969, 5.107, 13.072], [7.921, 1.704, 17.604]]}, "run_times": ["melt and quench of 2 cells with the learned potential PET-MAD, 64 runs (160 atoms): 2,282 to 7,462 s each on 4 vCPUs (AMD EPYC, Intel Xeon).", "r²SCAN relaxation, 126 runs (160 atoms): 100 to 864 s each on 16 vCPUs (AMD EPYC, Intel Xeon).", "HSE06 single point, 4 runs (160 atoms): 441 to 710 s each on 16 vCPUs (AMD EPYC, Intel Xeon)."]}